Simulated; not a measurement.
{"title": "A matched pair for the selective deposition of TiO₂: Ti(NMe₂)₄, with AcOH as the inhibitor, on Ru(0001) and on SiO₂", "precursor": "Ti(NMe₂)₄ [tetrakis(dimethylamido)titanium]", "inhibitor": "AcOH [acetic acid]", "co-reactant": "H₂O [water]", "series": ["Selective deposition: each precursor, after AcOH [acetic acid], on two surfaces. The first is bare Ru(0001), and the second is amorphous SiO₂ with 4.1 OH per nm²", "Selective deposition: Ti(NMe₂)₄ [tetrakis(dimethylamido)titanium], after each inhibitor, on two surfaces. The first is bare Ru(0001), and the second is amorphous SiO₂ with 4.1 OH per nm²"], "method": "Plane-wave PAW DFT, on periodic slabs. Learned potentials quenched any glass and proposed the poses and paths, and r²SCAN+rVV10 refined the lowest, so it gives the structures, bond lengths and charges. The other functionals' energies are single points on those structures, with hybrids only where the slab has a gap. A lower pose or path may exist, and only a few sorts of first reaction were searched. On a layer those were up to three sorts at what is left of the surface, and one attack on the inhibitor.", "known_errors": "Such calculations failed our test of whether they predict a measured selectivity. A kinetic rule, which we fixed beforehand, turned their energies into a call of growth on one surface, on the other, or with no selectivity. It was right for 22 of 50 published cases (44%), where always saying “no selectivity” is right for 25. Of the 25 selective cases it got 6 and had 3 backwards, and it called 9 of the other 25 selective. Where all the functionals agreed it was right for 19 of 38. On 24 further cases it got 11, as does that same guess. This tests the slabs, the energies and that rule together, and says nothing of any one energy's accuracy. The simpler comparisons of rates that are given here weren't tested themselves, and neither they nor the methods' agreement should be read as a forecast of whether or where a film grows. Each surface is one small, ideal patch, which is taken to stay as it is. A rate is that of the most reactive site that was found, however scarce, so a face with few such sites can seem as reactive as one with many. Steps, grain boundaries, dirt, later reactions, the precursor's decomposition in the gas and the growth of nuclei are left out, so a ratio of first steps' rates isn't a film's selectivity. This method's transition states missed our check against measurements: r²SCAN+rVV10 put 18 of 19, mostly of small molecules on silicon and metals, lower against the gas than experiments do, and was off by 0.38 eV on average (76% of their mean size, or 3.7 decades in a rate at 250 °C), and rev-vdW-DF2 by 0.30 eV (59%). A second check judged r²SCAN+rVV10's mean errors by pass marks that we fixed beforehand. Its measurements are mostly of small molecules, and its desorptions mostly of weakly bound ones, near 200 K. The 55 free-energy barriers to desorption from metals were 22% off, mostly too high, which passes, but is no better than guessing one value for all (rev-vdW-DF2 was 30% off, mostly too low, and misses). Without Au and Ag r²SCAN+rVV10's error is 32%, which would miss. The 31 on bare oxides and graphite were 18% off, which passes (rev-vdW-DF2 was 29% off, and misses). The 20 prefactors of desorption were 1.5 decades off, mostly too high, which only just passes, but is no better than guessing one value for all. The 16 free-energy barriers to a first reaction on metals were 26% off, mostly too low, which misses (rev-vdW-DF2 was 26% off, mostly too low, and misses). The 14 free-energy barriers to a layer's decomposition on metals were 51% off, mostly too high, which misses, and is no better than guessing one value for all (rev-vdW-DF2 was 50% off, and misses). The worst was four times too high, in a perfect layer that left its fragments no free site, and 3 more layers gave no value. The 10 chances that a precursor reacts at a collision were 4.2 decades off, too high in 8, which misses, and is no better than guessing one value for all (rev-vdW-DF2 was 4.0 decades off, too high in 8, and misses). About half of those references are our estimates from the dose that saturates a face, whereas the calculation is for its best site. The 12 chances that H₂ or CH₄ reacts at a collision with a metal were 1.6 decades off, too high in 12, which passes (rev-vdW-DF2 was 1.0 decades off, too high in 10, and passes). The 43 full layers' densities were 27% off, which misses. On metals the outcome was right for 42 of 43 molecules that react on heating, and 18 of 27 that leave whole, which misses. Another 5 of its slowest cases hadn't ended. No rate was checked for a precursor of Mo, Ru or Hf, on a native oxide, or for any precursor on a layer. The SiO₂ slab isn't in its lowest form. The values here count from the slab as it was prepared, unless they say otherwise.", "definitions": "Energies are electronic ones, in eV, with no zero-point term. A binding energy, a top and a reaction energy count from the surface and the molecule apart, and are negative where they lie lower. A reaction's top is its highest saddle, or what stands in for one, and its products may lie higher still. Its barrier is that top above the whole molecule's bound state, as it's given. No barrier was searched between that state and the gas or a path's start, so the desorption barrier is taken as the binding's size. A reaction's values are those of the site where its path was followed, and its product may lie lower at another. A table of the fastest reaction's rates takes each method's own fastest at each temperature. But on a layer each reaction's way in from the gas was followed too, and gives the top where it's the harder step. A layer's loss counts from the intact layer, with any co-reactant apart. It's that of one of the better-held molecules, so a weaker one may go sooner, and the last ones later. A method that has no value for it is given r²SCAN+rVV10's in the fates. Those and the uptakes are a freshly dosed layer's, before any co-reactant. A star marks what is bound to the surface, and ·H a molecule or ligand that has taken up a hydrogen.", "rates": {"about": "Rates are by transition-state theory, from each named method's energies on r²SCAN+rVV10's structures, with a value for each temperature. The spread is the range of the methods' logarithms. rev-vdW-DF2 and optB88-vdW are close kin, so their agreement shows little. Gases are ideal, with their translation, rigid rotation, symmetry number and spin. Calculated vibrations are r²SCAN+rVV10's harmonic ones, of the whole molecule and of the surface's light atoms that it engages. A small imaginary one counts as real, and any under 50 cm⁻¹ is raised to that. Estimated vibrations come from a rule of ours, which turns a gas's rigid motions into soft vibrations and is fitted to calculated ones, so their prefactors are only typical ones. On 919 calculated states, most of them outside that fit, it misses the free energy's thermal part by 12% on average (about 13-fold in a rate at 280 °C), and by far more with bulky ligands, so it's shifted to match a like calculated state where there is one. For a bulky precursor that is bonded or reacting on an insulator's layer, that shift instead comes from fits of ours to how tightly its structure is held, made on about 4,000 calculated states. With each face left out in turn, they miss those states' thermal part by 5% on average (about threefold in a rate at 250 °C). They're less sure in the most crowded states, and at a top that is no saddle. On a conductor's layer the same fits are used, and are less sure, since they were made on insulators. They're corrected there by half of their mean miss on the clean face, for that precursor or else for others. Every site is taken to cover 0.2 nm², to match the calculated one, to ignore its neighbours and to trap each molecule that strikes it while it's empty. Desorption follows from that by detailed balance. “At once” marks a constant over kT/h, about 10¹³ s⁻¹, where this theory fails and no spread is given. A reaction's rate is how fast an unreacted site is converted for good, if that were its only reaction. A product can fall back until its by-product leaves, or until a further step uses it up, which is assumed to take a second. Only the time that a site spends unreacted is counted, so a rate can exceed that step's. A layer's group that leaves as a molecule counts as lost only once it's in the gas. An H atom that splits off an arriving molecule on a metal is assumed not to return. The rate includes the wait for a molecule, so it can't exceed the collisions, and methods that all reach that limit may still differ on the barrier. Tunnelling, other conformers and a weakly bound molecule's free gliding are left out, so the spread isn't the whole error. These are single steps on an ideal face, and not rates of growth.", "celsius": [150, 250, 350], "pressures_Pa": {"precursor": 10, "inhibitor": 100, "co-reactant": 100}}, "surfaces": {"Ru(0001)": {"is": "bare Ru(0001)", "work_function_eV": {"r²SCAN+rVV10": 5.15}}, "SiO₂": {"is": "amorphous SiO₂ with 4.1 OH per nm²", "note": "This is one patch of 1.5 nm² of one glass, whose sites differ from each other and from other patches'. It has strained small rings, and hollows about 5 Å deep.", "slab's_band_edges_from_the_vacuum_eV": {"r²SCAN+rVV10": {"highest_filled": -8.15, "lowest_empty": -1.93}, "HSE06-D3(BJ)": {"highest_filled": -9.09, "lowest_empty": -1.75}}}}, "precursor_on_the_clean_surfaces": {"Ru(0001)": {"doubts": ["Some of these results are doubtful; see the notes after them."], "whole_molecule": {"held_by": "3 bonds between its Ti and the face's Ru and 3 bonds between its N and the face's Ru", "shortest_distances_Å": {"its Ti to the face's Ru": 2.76, "its N to the face's Ru": 2.16}, "its_most_stretched_bond": "Ti–N, by 8%", "bader_charge_of_the_bound_molecule_e": -0.11, "binding_energy_eV": {"r²SCAN+rVV10": -3.74, "rev-vdW-DF2": -3.02, "optB88-vdW": -2.98, "spread": "0.76 eV (20%)"}, "vibrations": "calculated", "desorption": {"log10_rate_constant_per_second": {"r²SCAN+rVV10": [-20.6, -12.1, -6.3], "rev-vdW-DF2": [-12.0, -5.1, -0.5], "optB88-vdW": [-11.5, -4.8, -0.2], "spread": [9.1, 7.3, 6.1]}}}, "fastest_reaction_by_r²SCAN+rVV10_at_250_C": {"equation": "Ti(NMe₂)₄ → C₈H₂₃N₄Ti* + H*, by C–H scission", "doubts": ["Some of these results are doubtful; see the notes after them."], "sort": "scission of one of its C–H bonds", "lengths_at_its_top_Å": {"C–H, parting": 1.52}, "bader_charge_of_the_gas's_atoms_at_its_end_e": -0.6, "reaction_energy_eV": {"r²SCAN+rVV10": -4.35, "rev-vdW-DF2": -3.58, "optB88-vdW": -3.42, "spread": "0.93 eV (21%)"}, "vibrations": "calculated", "notes_on_the_results": {"doubts": ["On its path the molecule comes near its periodic image, so the values include that contact."]}}, "other_reactions": [{"equation": "Ti(NMe₂)₄ → Ti(NMe₂)₃* + NMe₂*", "no_result": "DFT followed it, but its top, its product or its rate was unsound, so its values are left out. As calculated it wasn't clearly faster than those that are given, though it might be."}], "notes_on_the_results": {"doubts": ["The bound molecule comes within 3.0 Å of its periodic image, so its energy includes that contact."]}}, "SiO₂": {"cell": "1.45 nm², 101 atoms before the gas, 1×1 k-points and 540 eV", "whole_molecule": {"held_by": "2 hydrogen bonds between its N and the face's H", "shortest_distances_Å": {"its N to the face's H": 1.61}, "bader_charge_of_the_bound_molecule_e": 0.18, "binding_energy_eV": {"r²SCAN+rVV10": -1.29, "rev-vdW-DF2": -1.15, "optB88-vdW": -1.47, "HSE06-D3(BJ)": -1.28, "ωB97M-V": -1.2, "spread": "0.32 eV (25%)"}, "vibrations": "calculated", "desorption": {"log10_rate_constant_per_second": {"r²SCAN+rVV10": [5.9, 8.7, 10.6], "rev-vdW-DF2": [7.6, 10.0, 11.7], "optB88-vdW": [3.8, 7.0, 9.1], "HSE06-D3(BJ)": [6.0, 8.8, 10.6], "ωB97M-V": [7.1, 9.6, 11.3], "spread": [3.8, 3.0, 2.6]}}}, "fastest_reaction_by_r²SCAN+rVV10_at_250_C": {"equation": "O–H* + Ti(NMe₂)₄ → O–Ti(NMe₂)₃* + HNMe₂", "doubts": ["Some of these results are doubtful; see the notes after them."], "sort": "exchange of its NMe₂ with the face's O–H", "lengths_at_its_top_Å": {"O–H, parting": 1.6, "H–N, forming": 1.05, "Ti–O, forming": 2.54}, "reaction_energy_with_the_by_product_in_the_gas_eV": {"r²SCAN+rVV10": -1.5, "rev-vdW-DF2": -1.35, "optB88-vdW": -1.66, "HSE06-D3(BJ)": -1.55, "ωB97M-V": -1.51, "spread": "0.31 eV (21%)"}, "desorption_barrier_of_the_by_product_eV": {"r²SCAN+rVV10": 0.34, "rev-vdW-DF2": 0.29, "optB88-vdW": 0.35, "HSE06-D3(BJ)": 0.24, "ωB97M-V": 0.24, "spread": "0.11 eV (32%)"}, "vibrations": "calculated and estimated", "notes_on_the_results": {"doubts": ["Its top has no imaginary vibration among the atoms that were moved, so it's very flat, or needs more of the face to move.", "One of its bonds parts where no saddle was located, so its saddle is that of another stage.", "Its saddle is very loose, or another motion's."]}}}}, "inhibitor_on_the_clean_surfaces": {"Ru(0001)": {"whole_molecule": {"held_by": "1 bond between its O and the face's Ru", "shortest_distances_Å": {"its O to the face's Ru": 2.15}, "its_most_stretched_bond": "O–H, by 4%", "bader_charge_of_the_bound_molecule_e": -0.04, "binding_energy_eV": {"r²SCAN+rVV10": -1.11, "rev-vdW-DF2": -0.92, "optB88-vdW": -0.95, "spread": "0.19 eV (17%)"}, "vibrations": "calculated", "desorption": {"log10_prefactor_per_second_at_250_C": 16.7, "log10_rate_constant_per_second": {"r²SCAN+rVV10": [4.2, 6.6, 8.2], "rev-vdW-DF2": [6.4, 8.4, 9.7], "optB88-vdW": [6.1, 8.1, 9.5], "spread": [2.2, 1.8, 1.5]}}}, "fastest_reaction_by_r²SCAN+rVV10_at_250_C": {"equation": "AcOH → OAc* + H*, by O–H scission", "doubts": ["Some of these results are doubtful; see the notes after them."], "sort": "scission of its O–H bond", "lengths_at_its_top_Å": {"O–H, parting": 1.25}, "bader_charge_of_the_gas's_atoms_at_its_end_e": -0.89, "reaction_energy_eV": {"r²SCAN+rVV10": -2.26, "rev-vdW-DF2": -1.93, "optB88-vdW": -1.94, "spread": "0.33 eV (15%)"}, "vibrations": "calculated and estimated", "log10_prefactor_per_second_at_250_C": 12.8, "notes_on_the_results": {"doubts": ["Its reaction energy is that of a lower form of the product, to which no way was calculated."]}}, "other_reactions": [{"equation": "AcOH → C₂H₃O₂* + H*, by C–H scission", "doubts": ["Some of these results are doubtful; see the notes after them."], "r²SCAN+rVV10": {"reaction_energy_eV": -1.68}, "notes_on_the_results": {"doubts": ["Its reaction energy is that of a lower form of the product, to which no way was calculated."]}}]}, "SiO₂": {"cell": "1.45 nm², 101 atoms before the gas, 1×1 k-points and 540 eV", "whole_molecule": {"held_by": "2 hydrogen bonds between its O and the face's H and 1 hydrogen bond between its H and the face's O", "shortest_distances_Å": {"its O to the face's H": 1.74, "its H to the face's O": 1.82}, "bader_charge_of_the_bound_molecule_e": 0.03, "binding_energy_eV": {"r²SCAN+rVV10": -1.1, "rev-vdW-DF2": -1.05, "optB88-vdW": -1.18, "HSE06-D3(BJ)": -1.12, "ωB97M-V": -1.06, "spread": "0.13 eV (12%)"}, "vibrations": "calculated", "desorption": {"log10_prefactor_per_second_at_250_C": 17.8, "log10_rate_constant_per_second": {"r²SCAN+rVV10": [5.9, 8.2, 9.7], "rev-vdW-DF2": [6.5, 8.7, 10.1], "optB88-vdW": [4.9, 7.4, 9.0], "HSE06-D3(BJ)": [5.7, 8.0, 9.6], "ωB97M-V": [6.4, 8.6, 10.0], "spread": [1.6, 1.3, 1.1]}}}, "fastest_reaction_by_r²SCAN+rVV10_at_250_C": {"equation": "OH* + AcOH → OAc* + H₂O", "sort": "condensation of its O–H with the face's O–H group", "lengths_at_its_top_Å": {"O–H, parting": 1.17, "Si–O, parting": 1.78, "H–O, forming": 1.22, "Si–O, forming": 1.84}, "reaction_energy_with_the_by_product_in_the_gas_eV": {"r²SCAN+rVV10": 0.02, "rev-vdW-DF2": 0.08, "optB88-vdW": -0.01, "HSE06-D3(BJ)": 0.03, "ωB97M-V": -0.02, "spread": "0.10 eV"}, "the_same_with_the_product_settled_to_a_lower_form_which_the_rates_do_not_use_eV": {"r²SCAN+rVV10": -0.14, "rev-vdW-DF2": -0.14, "optB88-vdW": -0.2, "HSE06-D3(BJ)": -0.17, "ωB97M-V": -0.16, "spread": "0.06 eV (43%)"}, "desorption_barrier_of_the_by_product_eV": {"r²SCAN+rVV10": 0.55, "rev-vdW-DF2": 0.53, "optB88-vdW": 0.59, "HSE06-D3(BJ)": 0.54, "ωB97M-V": 0.48, "spread": "0.11 eV (20%)"}, "vibrations": "calculated", "log10_prefactor_per_second_at_250_C": 12.2}, "other_reactions": [{"equation": "AcOH → OAc* + H*, by O–H scission, opening one of the face's Si–O bonds", "doubts": ["Its top is the highest structure on the lowest way through all that DFT's search calculated, and may be no true saddle.", "Some of these results are doubtful; see the notes after them."], "r²SCAN+rVV10": {"reaction_energy_eV": -0.92}, "notes_on_the_results": {"doubts": ["At 250 °C its product mostly falls back.", "Its top has no imaginary vibration among the atoms that were moved, so it's very flat, or needs more of the face to move."]}}]}}, "inhibitor_layers": {"Ru(0001)": {"form": "a layer of C₂H₃O₂ from AcOH, held by O–Ru bonds (AcOH → C₂H₃O₂* + ½ H₂)", "molecules_in_the_cell": 12, "molecules_per_nm2": 7.6, "height_Å": 4.6, "bonds_to_the_face": {"O–Ru": {"for_each_molecule": 2.0, "mean_Å": 2.08}}, "share_of_the_face_hidden_from_above": 0.99, "widest_opening_from_above_Å": 0.4, "widest_opening_with_one_missing_Å": 2.1, "energy_of_adding_the_first_eV": {"r²SCAN+rVV10": -1.55, "rev-vdW-DF2": -1.35, "optB88-vdW": -1.44, "spread": "0.20 eV (13%)"}, "loss_by_heat": {"equation": "C₂H₃O₂* → C₂H₃O* + O*", "doubts": ["An acid's layer on a metal may also decompose by C–H scission, which wasn't searched, and so may go far sooner than this.", "Some of these results are doubtful; see the notes after them."], "reaction_energy_eV": {"r²SCAN+rVV10": 2.07, "rev-vdW-DF2": 2.01, "optB88-vdW": 2.04, "spread": "0.06 eV (3%)"}, "vibrations": "calculated and estimated", "log10_rate_of_crossing_its_top_per_molecule_per_second": {"r²SCAN+rVV10": [-19.1, -12.9, -8.7], "rev-vdW-DF2": [-18.3, -12.3, -8.2], "optB88-vdW": [-19.3, -13.0, -8.8], "spread": [1.0, 0.7, 0.6]}, "notes_on_the_results": {"doubts": ["By r²SCAN+rVV10 at 250 °C its product mostly falls back, so its rate of crossing is an upper limit on its decomposing by this path.", "In C₂H₃O₂* → C₂H₃O* + O* nothing was followed to the gas. Its products lie where the path ended, which may be far above their lowest places. So the molecule may decompose nearly as fast as it crosses that top."]}}, "loss_by_H₂O": {"equation": "C₂H₃O₂* + H₂O → AcOH + OH*", "doubts": ["Some of these results are doubtful; see the notes after them."], "note": "In r²SCAN+rVV10 its top is crossed far faster than this, and the rate is set by the escape of what leaves.", "reaction_energy_with_the_by_product_adsorbed_eV": {"r²SCAN+rVV10": 0.48, "rev-vdW-DF2": 0.65, "optB88-vdW": 0.63, "spread": "0.17 eV (35%)"}, "reaction_energy_with_the_by_product_in_the_gas_eV": {"r²SCAN+rVV10": 1.57, "rev-vdW-DF2": 1.38, "optB88-vdW": 1.5, "spread": "0.19 eV (12%)"}, "vibrations": "calculated", "log10_rate_per_molecule_per_second": {"r²SCAN+rVV10": [-10.6, -7.1, -4.7], "rev-vdW-DF2": [-8.4, -5.7, -4.3], "optB88-vdW": [-9.8, -6.5, -4.5], "spread": [2.2, 1.4, 0.4]}, "notes_on_the_results": {"doubts": ["This is of H₂O's binding. The face has rearranged under the bound molecule, in that 1 of its Ru–O bonds parted. The binding includes that, and no barrier to it was searched for."]}}}, "SiO₂": {"form": "a layer of C₂H₃O₂ from AcOH, held by O–Si bonds, in place of some of the face's OH (AcOH + OH* → C₂H₃O₂* + H₂O)", "molecules_in_the_cell": 5, "molecules_per_nm2": 3.4, "height_Å": 2.2, "bonds_to_the_face": {"O–Si": {"for_each_molecule": 1.0, "mean_Å": 1.65}}, "hydrogen_bonds": {"the face's O–H to its O": {"for_each_molecule": 0.2, "mean_Å": 1.73}}, "share_of_the_face_hidden_from_above": 0.6, "widest_opening_from_above_Å": 4.5, "widest_opening_with_one_missing_Å": 7.0, "face's_protons_left_in_the_cell": {"O–H": 1}, "energy_of_adding_the_first_eV": {"r²SCAN+rVV10": -0.14, "rev-vdW-DF2": -0.14, "optB88-vdW": -0.2, "HSE06-D3(BJ)": -0.17, "ωB97M-V": -0.16, "spread": "0.06 eV (43%)"}, "loss_by_heat": {"equation": "C₂H₃O₂* + H* → AcOH", "doubts": ["Some of these results are doubtful; see the notes after them."], "reaction_energy_with_the_by_product_in_the_gas_eV": {"r²SCAN+rVV10": 1.58, "rev-vdW-DF2": 1.35, "optB88-vdW": 1.54, "HSE06-D3(BJ)": 1.57, "ωB97M-V": 1.6, "spread": "0.25 eV (16%)"}, "vibrations": "calculated", "log10_rate_per_molecule_per_second": {"r²SCAN+rVV10": [0.2, 3.3, 5.2], "rev-vdW-DF2": [2.6, 4.8, 6.3], "optB88-vdW": [0.8, 3.9, 5.8], "HSE06-D3(BJ)": [0.0, 2.8, 4.6], "ωB97M-V": [0.0, 3.3, 5.2], "spread": [2.6, 2.0, 1.7]}, "notes_on_the_results": {"doubts": ["The step C₂H₃O₂* + H* → AcOH uses up a cell's 1 remaining acidic H, so by itself it can take at most 1 of its 5 molecules, and only thins the layer.", "The layer is crowded, in that its weakest molecule gains 0.3 eV less than a lone one in r²SCAN+rVV10. Any one molecule's loss can relieve that, so a fast loss may only thin the layer."]}}, "loss_by_H₂O": {"equation": "C₂H₃O₂* + H₂O → AcOH + OH*", "doubts": ["Some of these results are doubtful; see the notes after them."], "reaction_energy_with_the_by_product_in_the_gas_eV": {"r²SCAN+rVV10": 0.1, "rev-vdW-DF2": 0.1, "optB88-vdW": 0.23, "HSE06-D3(BJ)": 0.15, "ωB97M-V": 0.18, "spread": "0.13 eV (130%)"}, "vibrations": "calculated", "log10_rate_per_molecule_per_second": {"r²SCAN+rVV10": [2.2, 2.0, 1.9], "rev-vdW-DF2": [1.5, 1.4, 1.3], "optB88-vdW": [1.3, 1.3, 1.2], "HSE06-D3(BJ)": [0.7, 0.7, 0.8], "ωB97M-V": [-0.1, 0.1, 0.3], "spread": [2.3, 1.9, 1.6]}, "notes_on_the_results": {"doubts": ["One of its bonds parts where no saddle was located, so its saddle is that of another stage.", "The layer is crowded, in that its weakest molecule gains 0.3 eV less than a lone one in r²SCAN+rVV10. Any one molecule's loss can relieve that, so a fast loss may only thin the layer."]}}}}, "precursor_on_a_full_layer": {"Ru(0001)": {"cell": "1.57 nm², with 184 atoms in the slab and its layer, 2×2 k-points and a cutoff of 540 eV", "whole_molecule": {"held_by": "no bond or hydrogen bond, going by distances", "shortest_distances_Å": {"its H to an inhibitor's H": 2.24}, "height_of_its_Ti_above_the_undisturbed_layer's_highest_heavy_atom_Å": 4.1, "bader_charge_of_the_bound_molecule_e": 0.01, "binding_energy_eV": {"r²SCAN+rVV10": -0.56, "rev-vdW-DF2": -0.47, "optB88-vdW": -0.75, "spread": "0.28 eV (50%)"}, "vibrations": "estimated", "desorption": {"log10_rate_constant_per_second": {"r²SCAN+rVV10": ["at once", "at once", "at once"], "rev-vdW-DF2": ["at once", "at once", "at once"], "optB88-vdW": [11.2, 12.7, "at once"]}}}}, "SiO₂": {"note": "These take the layer as given, though r²SCAN+rVV10 doesn't show it to stay at 150 or 250 or 350 °C.", "cell": "1.45 nm², with 126 atoms in the slab and its layer, 1×1 k-points and a cutoff of 540 eV", "whole_molecule": {"held_by": "no bond or hydrogen bond, going by distances", "shortest_distances_Å": {"its C to an inhibitor's H": 2.58}, "height_of_its_Ti_above_the_undisturbed_layer's_highest_heavy_atom_Å": 1.2, "bader_charge_of_the_bound_molecule_e": 0.04, "binding_energy_eV": {"r²SCAN+rVV10": -0.73, "rev-vdW-DF2": -0.62, "optB88-vdW": -0.98, "HSE06-D3(BJ)": -0.75, "ωB97M-V": -0.82, "spread": "0.36 eV (49%)"}, "vibrations": "estimated", "desorption": {"log10_prefactor_per_second_at_250_C": 18.8, "log10_rate_constant_per_second": {"r²SCAN+rVV10": [11.4, 12.9, "at once"], "rev-vdW-DF2": [12.8, "at once", "at once"], "optB88-vdW": [8.5, 10.5, 11.8], "HSE06-D3(BJ)": [11.2, 12.7, "at once"], "ωB97M-V": [10.4, 12.0, "at once"], "spread": [4.3, null, null]}}}}}, "precursor_on_a_layer_with_one_molecule_missing": {"Ru(0001)": {"cell": "1.57 nm², with 177 atoms in the slab and its layer, 2×2 k-points and a cutoff of 540 eV", "whole_molecule": {"held_by": "no bond or hydrogen bond, going by distances", "shortest_distances_Å": {"its H to an inhibitor's H": 2.19}, "height_of_its_Ti_above_the_undisturbed_layer's_highest_heavy_atom_Å": 4.0, "bader_charge_of_the_bound_molecule_e": 0.01, "binding_energy_eV": {"r²SCAN+rVV10": -0.58, "rev-vdW-DF2": -0.49, "optB88-vdW": -0.76, "spread": "0.27 eV (47%)"}, "vibrations": "estimated", "desorption": {"log10_rate_constant_per_second": {"r²SCAN+rVV10": ["at once", "at once", "at once"], "rev-vdW-DF2": ["at once", "at once", "at once"], "optB88-vdW": [11.2, 12.7, "at once"]}}}, "fastest_reaction_by_r²SCAN+rVV10_at_250_C": {"equation": "Ti(NMe₂)₄ → C₈H₂₃N₄Ti* + H*, by C–H scission", "doubts": ["Some of these results are doubtful; see the notes after them."], "sort": "scission of one of its C–H bonds", "lengths_at_its_top_Å": {"C–H, parting": 1.82}, "reaction_energy_eV": {"r²SCAN+rVV10": 0.12, "rev-vdW-DF2": 0.38, "optB88-vdW": 0.05, "spread": "0.33 eV (275%)"}, "vibrations": "estimated", "log10_prefactor_per_second_at_250_C": 10.3, "notes_on_the_results": {"doubts": ["By r²SCAN+rVV10 at 250 °C its H could return within a second, so its rate holds only if that H is carried off.", "Its product has a TiC₈H₂₃N₄ with no bond to the face or the layer. Whether that would stay wasn't calculated."]}}, "other_reactions": [{"equation": "[C₂H₃O₂]* + Ti(NMe₂)₄ → NMe₂* + [C₂H₃O₂]Ti(NMe₂)₃*, where the inhibitor's group is in square brackets", "doubts": ["Some of these results are doubtful; see the notes after them."], "r²SCAN+rVV10": {"reaction_energy_eV": 0.17}, "notes_on_the_results": {"doubts": ["Its product is a neutral TiC₈H₂₁N₃O₂ with no bond to the face or the layer, which could desorb. That wasn't calculated, so its rate isn't that of anything's staying, and leaves out any escape before that product falls back.", "Its product's acid group has another O that could also bond to the Ti. That chelate wasn't searched for, and may be lower."]}}]}, "SiO₂": {"note": "These take the layer as given, though r²SCAN+rVV10 doesn't show it to stay at 150 or 250 or 350 °C.", "cell": "1.45 nm², with 121 atoms in the slab and its layer, 1×1 k-points and a cutoff of 540 eV", "whole_molecule": {"held_by": "no bond or hydrogen bond, going by distances", "shortest_distances_Å": {"its H to the face's Si": 3.03}, "height_of_its_Ti_above_the_undisturbed_layer's_highest_heavy_atom_Å": 0.5, "bader_charge_of_the_bound_molecule_e": 0.03, "binding_energy_eV": {"r²SCAN+rVV10": -0.81, "rev-vdW-DF2": -0.71, "optB88-vdW": -1.09, "HSE06-D3(BJ)": -0.86, "ωB97M-V": -0.88, "spread": "0.38 eV (47%)"}, "vibrations": "estimated", "desorption": {"log10_prefactor_per_second_at_250_C": 18.8, "log10_rate_constant_per_second": {"r²SCAN+rVV10": [10.5, 12.1, "at once"], "rev-vdW-DF2": [11.8, "at once", "at once"], "optB88-vdW": [7.2, 9.5, 11.0], "HSE06-D3(BJ)": [9.9, 11.7, 12.8], "ωB97M-V": [9.7, 11.4, 12.6], "spread": [4.6, null, null]}}}, "other_reactions": [{"equation": "[C₂H₃O₂]* + Ti(NMe₂)₄ → NMe₂* + [C₂H₃O₂]Ti(NMe₂)₃, where the inhibitor's group is in square brackets", "doubts": ["Some of these results are doubtful; see the notes after them."], "r²SCAN+rVV10": {"reaction_energy_with_the_by_product_in_the_gas_eV": -0.65}, "notes_on_the_results": {"doubts": ["Its saddle wasn't followed down to the reactants and the products.", "The surface without what leaves was built afresh from the undisturbed layer, which gave a lower form than the search's own. No path to that form was searched."]}}]}}, "comparison": {"about": "These are calculated steps on ideal slabs, and no forecast of whether or where a film grows, even where the methods agree. A rule that we built on such steps called 22 of 50 published cases of selective deposition rightly (44%), where always saying “no selectivity” gets 25. What follows comes from the same states as the rates above. The precursor's uptake is how often an empty site gains it for at least a second. Where the bound molecule stays that long, every collision is assumed to count, less any that a calculated saddle before that state turns back. Otherwise it's the collisions times the chance of its likeliest reaction that leaves its central atom there. It has a range where a product can fall back or carry that atom off, or where the whole molecule, if it ignored its neighbours, would fill most sites but leaves within a second, as the further step that uses that state up takes a second or no time. Where r²SCAN+rVV10 has a by-product leave within that second, its calculated exit is the further step, and gives no range. By our own criterion the inhibitor stays where a lone molecule takes the layer's form within 100 s at 100 Pa, and then can't return to the gas within a second. A form that loses an H to a metal, or an acidic one to a bare metallic nitride's N or a metal's adsorbed O (whose hop to the metal is assumed), stays instead unless it's over 0.2 eV uphill in free energy, with that H adsorbed or gone as H₂ at 0.1 Pa, and always where we lack the H's energy. The layer is then taken to be complete, unless heat removes one of its molecules, or takes one over the top of a scission on a metal (other than a β hydrogen's), within a second, which may only thin it, and the precursor then has no rate. Nor has it where a form that wouldn't last crosses such a top, or loses one of two fragments other than H, sooner than it returns to the gas. Otherwise, where no form stays the surface is taken to be clean, though a few molecules may still break there, and where only another form does, whose layer wasn't calculated, the precursor has no rate. A layer is full by our own cut-off on what a further molecule gains, and a missing molecule's site is as it was before the inhibitor came. Further bonds, cross-links and reactions of a molecule's leftover ligands are left out, and only a few sorts of loss were searched. A form that has given off a by-product is assumed not to return, though on a hydroxylated oxide it might, by taking a neighbouring OH's proton.", "the_inhibitor's_fate": {"Ru(0001)": {"note": "These leave out a possible way of decomposing, which wasn't searched.", "r²SCAN+rVV10": ["stays", "stays", "stays"], "rev-vdW-DF2": ["stays", "stays", "stays"], "optB88-vdW": ["stays", "stays", "stays"]}, "SiO₂": {"r²SCAN+rVV10": ["is thinned by heat", "is thinned by heat", "is thinned by heat"], "rev-vdW-DF2": ["is thinned by heat", "is thinned by heat", "is thinned by heat"], "optB88-vdW": ["is thinned by heat", "is thinned by heat", "is thinned by heat"], "HSE06-D3(BJ)": ["stays", "is thinned by heat", "is thinned by heat"], "ωB97M-V": ["is thinned by heat", "is thinned by heat", "is thinned by heat"]}}, "log10_of_the_precursor's_uptake_on_Ru(0001)_over_that_on_SiO₂": {"without the inhibitor": {"r²SCAN+rVV10": [0.0, 0.0, 0.6], "rev-vdW-DF2": [0.0, 0.4, 1.8], "optB88-vdW": [0.0, 0.0, 0.0], "spread": [0.0, 0.4, 1.8]}}, "at_250_C": {"the inhibitor": "By r²SCAN+rVV10, on Ru(0001) the inhibitor stays, and on SiO₂ it is thinned by heat. On Ru(0001) the layer may decompose far sooner than calculated, by a scission that wasn't searched. On SiO₂ heat removes a better-held molecule of the layer in about 10^-3 s (C₂H₃O₂* + H* → AcOH, +1.6 eV), but that uses up the acidic H, and so only thins it. What that leaves can differ from the calculated gap. On SiO₂ H₂O removes a better-held molecule of the layer in very roughly 10^-2 s (C₂H₃O₂* + H₂O → AcOH + OH*, +0.1 eV). What that leaves can differ from the calculated gap.", "without the inhibitor": "By r²SCAN+rVV10, on Ru(0001) the precursor binds by 3.7 eV and stays, and is assumed to be taken up at every collision, which is an upper limit, as any barrier on its way in is left out. On SiO₂ the precursor is taken up by reacting (O–H* + Ti(NMe₂)₄ → O–Ti(NMe₂)₃* + HNMe₂), at about 10^4 s⁻¹. On SiO₂ part of that reaction's way has no calculated top, so the rate may be too high. Its calculated uptake is within tenfold on the two by all 3 methods. It's over 1 s⁻¹ on both by all 3 methods."}}}